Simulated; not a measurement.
{"formula": "RbCuMgF6", "space_group": "Imma", "property": "electric field gradients and quadrupole couplings", "method": {"name": "r²SCAN", "program": "dft", "known_error": "In our tests on 74 crystals, none a known magnet or with a U, 83 quadrupole couplings lay typically 10% from the measured ones, but small ones can be far off, and in four salts with nearly degenerate d orbitals Fe's Mössbauer splittings were mostly 1.6 to 3 times too large."}, "notes": ["The gradients are for atoms at rest. Vzz is the tensor's principal value of largest size. A coupling is the size of eQVzz/h, for the isotope's tabulated quadrupole moment Q (Stone, IAEA, INDC(NDS)-0833, 2021). A site's number counts its element's sites in the structure's order.", "The gradients are those of the magnetic state, whose order, uneven filling of the orbitals or slight distortion can give a site a gradient or an asymmetry that the structure's symmetry forbids. Where it makes a site's atoms differ, the largest is given. An NQR line leaves out the hyperfine field of that order, which would split it.", "The remaining notes are on the crystal's structure and ground state.", "r²SCAN can choose the wrong magnetic order, or give one to a crystal that really has none."], "caution": "The crystal's structure or ground state is in some doubt; see the notes after the results.", "structure": {"cell": {"a": 7.114, "b": 7.166, "c": 10.128}, "sites": [["Rb", "4e", 0, 0.25, 0.6131], ["Cu", "4a", 0, 0, 0], ["Mg", "4c", 0.25, 0.25, 0.25], ["F", "4e", 0, 0.25, 0.3247], ["F", "4e", 0, 0.25, 0.94], ["F", "16j", 0.1897, 0.0454, 0.1237]], "relaxed_in": "r²SCAN", "starting_structure": "a calculated one from the Alexandria database"}, "values": {"sites": {"Rb": {"Vzz_1e21_V_per_m2": 0.164, "asymmetry": 0.54, "isotope": "87Rb", "quadrupole_coupling_size_MHz": 0.531, "highest_NQR_line_MHz": 0.278}, "Cu": {"Vzz_1e21_V_per_m2": 4.43, "asymmetry": 0.12, "Vzz_axis": "towards a neighbouring F", "isotope": "63Cu", "quadrupole_coupling_size_MHz": 23.6, "highest_NQR_line_MHz": 11.8}, "Mg": {"Vzz_1e21_V_per_m2": -1.49, "asymmetry": 0.3, "isotope": "25Mg", "quadrupole_coupling_size_MHz": 7.19, "highest_NQR_line_MHz": 2.12}, "F1": {"Vzz_1e21_V_per_m2": 3.08, "asymmetry": 0.57}, "F2": {"Vzz_1e21_V_per_m2": 18.0, "asymmetry": 0.3}, "F3": {"Vzz_1e21_V_per_m2": 13.0, "asymmetry": 0.23}}}, "ground_state": {"method": "r²SCAN", "program": "dft", "energy_above_hull_meV_per_atom": 0, "magnetic_order": "antiferromagnetic"}, "notes_on_the_results": {"notes": ["Among the atoms of Cu, Vzz lies along 2 different directions.", "By Löwdin's projections, Cu's d orbitals hold 8.76 electrons, and dxy + dx²−y² − (dxz + dyz)/2 − dz² is +0.03, with z along the axis of Vzz. These counts move charge from anions to cations, so they compare only between sites with like neighbours, and to about 0.03 electron. A positive imbalance makes Vzz more positive, but uneven p orbitals, which aren't counted, often outweigh it.", "The remaining notes are on the crystal's structure and ground state.", "Without a U, the gap in r²SCAN of a compound with moments on an open d shell can be several times too narrow."]}, "run_times": {"this_property": ["r²SCAN single point with electric field gradients (18 atoms, 144 k-points, spin-polarised): 21 s on 16 vCPUs (Intel Xeon).", "r²SCAN single point (18 atoms, 144 k-points, spin-polarised): 34 s on 16 vCPUs (Intel Xeon).", "Together these used 15 vCPU-minutes."]}}